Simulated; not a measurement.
{"formula": "Sc8FeGa3", "space_group": "P6_3mc", "property": "Bader charges", "method": {"name": "r²SCAN, with Bader's analysis of the density", "program": "our DFT code", "known_error": "In our tests on over 100 crystals, our DFT code's and VASP's mean charges of an element differed by 0.01 e in the median, and by about 0.3 e at most, in perchlorates, where our DFT code's match a calculation with all the electrons."}, "notes": ["Sites are numbered by element in the order of the structure's list, and are given only where an element's atoms differ by 0.05 e or more.", "A Bader charge is not an oxidation state: in a salt it's usually smaller, and in an alloy it also counts how the atoms share the space.", "Our own script averages the atoms' charges, and gives any maximum of the density on a bond between two like atoms of a non-metal or metalloid to those atoms.", "Electrons between the atoms, as in an electride, count as an atom's unless the density has a maximum there.", "The remaining notes are on the crystal's structure and ground state.", "r²SCAN puts the magnetic metals Cr, Fe and Co too low in energy beside many of their compounds, so one that has been made can seem unstable, most of all where that element is among its competing phases.", "r²SCAN can give a metal moments that are too large, or that the real one lacks, and can choose the wrong order."], "caution": "The crystal's structure or ground state is in some doubt; see the notes after the results.", "structure": {"cell": {"a": 9.371, "c": 6.367}, "sites": [["Sc", "2a", 0, 0, 0], ["Sc", "2b", "1/3", "2/3", 0.1089], ["Sc", "6c", 0.174, 0.826, 0.7756], ["Sc", "6c", 0.4687, 0.5313, 0.4821], ["Fe", "2b", "1/3", "2/3", 0.7149], ["Ga", "6c", 0.1639, 0.8361, 0.239]], "relaxed_in": "r²SCAN", "starting_structure": "a guess, made by putting other elements into another crystal's structure, and relaxing or resizing it with learned potentials"}, "values": {"mean_charges_e": {"Sc": 1.29, "Fe": -3.09, "Ga": -2.4}, "charges_of_unlike_sites_e": {"Sc1": 1.35, "Sc2": 1.26, "Sc3": 1.27, "Sc4": 1.29}, "mean_basin_volumes_Å3": {"Sc": 13.4, "Fe": 32.4, "Ga": 34.1}}, "ground_state": {"method": "r²SCAN", "program": "our DFT code", "energy_above_hull_meV_per_atom": 6, "magnetic_order": "ferrimagnetic", "kind_of_order_is_decided_in_this_method": false}, "notes_on_the_results": {"notes": ["The remaining notes are on the crystal's structure and ground state.", "The magnetic order is undecided, since the lowest states are too close to rank with confidence."]}, "run_times": {"this_property": ["Our DFT code, r²SCAN single point with Bader charges (24 atoms, 216 k-points, spin-polarised): 5.3 min on 16 vCPUs (Intel Xeon)."]}}